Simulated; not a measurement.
{"material": "amorphous ZrSiO₄", "defect": "La in place of Zr", "method": "These results are calculated by density functional theory, in the hybrid HSE06 unless a key names another functional. The film is modelled by 6 periodic cells, with no surface, which were chosen from 8 for a low energy, a wide gap and few dangling bonds. First the learned potential PET-MAD-S 1.6 quenched them from the melt at about 70 K/ps, with springs to keep hot anions from pairing. r²SCAN then aged each by keeping whichever of over 100 local disturbances lowered it, and r²SCAN+rVV10 relaxed it to zero stress. Plain r²SCAN then relaxed its atoms once more. Each site is a random Zr atom of a cell. The film only relaxes about the defect, and isn't melted or annealed with it, so an impurity that was there during growth may be bonded otherwise. Our plane-wave PAW DFT code relaxed each charge at fixed volume and spin, first in r²SCAN (500 eV) from distorted starts and from the neighbouring charges' structures, and then in HSE06 (450 eV) from the best of those, at Γ. Spin–orbit coupling and zero-point motion are left out. Charged cells have Kumagai and Oba's correction, and vertical levels that of Gake et al., both in our own code, with the film's dielectric constants from perturbation theory in r²SCAN, at Γ in one to three of its cells.", "known_error": "In our tests, mostly on vacancies, H and main-group guests in oxides and nitrides, a site's thermodynamic level in HSE06 moved by 0.05 eV in VASP at the same structures (root mean square), by 0.2 in a cell four times as large, and by 0.2 with 60% more starts, which moved a mean of six sites by 0.1. Most hardly moved, and a few by 1 eV or more. Those starts moved HSE06's vertical levels by 0.4 eV, and formation energies in both HSE06 and r²SCAN by 0.2, apart from two sites in Si₃N₄. Where we compared them, HSE06's gaps of such cells lay from about 1.5 eV under measured ones (SiO₂ and AlN) to about 1 over (Nb₂O₅), so whether a level near an edge is in a real film's gap isn't settled.", "check_against_measurements": "In HSE06, eleven vertical levels in amorphous oxides were 0.9 eV from measured absorption, photoemission and detrapping energies (root mean square), which misses our bar of 0.6, though an absorption also has the attraction that these leave out. The error in a change was 1.2 eV, against 2.1 for predicting none. HSE06's thermodynamic levels in two silicate glasses failed against redox potentials in melts: under 80% of pairs were in order, and changes were worse than predicting none. A melt compensates each charge and these cells don't, and the errors follow the defect's charge, by about 1 eV for each unit.", "definitions": "A level is the Fermi level at which two relaxed charges are equal in energy, whatever barrier lies between them. A vertical level keeps the atoms of its first charge, and has no attraction between electron and hole. Each method's edges are its own highest filled and lowest empty levels of the same cell with nothing added. They can be tail states, and they and the film's own traps can lie on the miscoordinated atoms that a fast quench leaves. U is the level at which a charge gains an electron less that at which it loses one. It is given only at sites where every carrier is on or beside the defect, and the spin on the La changes in both steps with no bond between anions made or broken, so its mean needn't be the difference of the mean levels. A carrier counts as spread if under about half of it lies in a sphere of 15 atoms' volume. So small a cell can't hold a shallow, hydrogen-like state. A state with no unpaired electron is spin-restricted. Each method has its own state of each charge, which is the lowest that it found, except that one with a spread carrier has to be 0.7 eV lower to count, and one with a carrier trapped elsewhere 0.5 eV. Charges that weren't tried can be lower, as the film itself can trap further carriers. A bond is any contact within 0.45 Å of the covalent radii's sum that no third atom bridges at over 80°. Formation energies have the Fermi level at the method's own valence edge, and exchange atoms with double hcp La and ω-Zr. They leave out what the glass itself gained, where undoing the defect shows a gain. If the La held all the change, its formal valence would be the charge plus 4. An atom's spin or share is that in its Voronoi cell.", "charges_tried": ["0", "−1"], "site": "1 of 6", "place_angstrom": [5.95, 7.39, 5.97], "bonds_of_the_Zr_that_was_there_in_r2scan": "O at 1.93, O at 2.02, O at 2.13, O at 2.14, O at 2.36, O at 2.37, O at 2.64 Å", "the_host_cells_atoms_by_number_of_bonds_in_r2scan": {"O": {"2": 33, "3": 36, "4": 3}, "Si": {"4": 18}, "Zr": {"5": 2, "6": 8, "7": 8}}, "structure_before_relaxing_made_from_the_r2scan_host": {"lattice_angstrom": [[11.084, 0.265, -0.068], [0.266, 10.973, -0.042], [-0.077, -0.032, 11.637]], "positions_angstrom": {"O1": [9.82, 7.13, 3.69], "O2": [6.81, 10.39, -0.11], "O3": [0.65, 6.3, 7.88], "O4": [3.04, 5.74, 3.39], "O5": [5.1, 5.88, 1.93], "O6": [3.77, 9.4, 2.96], "O7": [9.84, 10.8, 1.28], "O8": [6.15, 8.23, 4.03], "O9": [10.54, 1.87, 10.4], "O10": [9.14, 4.56, 3.2], "O11": [3.61, 0.54, 6.44], "O12": [2.41, 5.33, 5.92], "O13": [9.44, 2.36, 5.81], "O14": [3.63, 9.75, 8.67], "O15": [0.62, 1.64, 1.38], "O16": [1.26, 1.11, 7.42], "O17": [5.19, 9.36, 6.3], "O18": [3.4, 1.99, 8.78], "O19": [8.19, 1.02, 10.53], "O20": [6.31, 7.93, 1.06], "O21": [9.7, 0.48, 8.25], "O22": [0.41, 2.14, 4.1], "O23": [9.75, 4.09, 0.67], "O24": [5.47, 8.5, 10.26], "O25": [9.22, 1.44, 3.34], "O26": [6.6, 11.03, 8.93], "O27": [5.15, 2.72, 3.49], "O28": [2.81, 7.47, 1.52], "O29": [5.91, 5.91, 10.99], "O30": [4.7, 3.52, 0.77], "O31": [2.58, 11.62, 3.25], "O32": [2.23, 10.15, 1.15], "O33": [3.21, 5.61, 11.14], "O34": [-0.2, 10.83, 5.17], "O35": [10.44, 7.26, 10.0], "O36": [5.66, 1.77, 10.92], "O37": [8.77, 8.61, 8.5], "O38": [7.02, 0.33, 2.56], "O39": [8.23, 7.01, 6.43], "O40": [6.8, 1.05, 5.56], "O41": [7.72, 5.67, 1.35], "O42": [0.64, 8.27, 0.5], "O43": [2.64, 7.86, 10.18], "O44": [11.5, 5.07, 9.98], "O45": [0.98, 8.96, 3.02], "O46": [5.12, 11.03, 4.19], "O47": [3.79, 7.74, 5.06], "O48": [10.28, 8.83, 6.35], "O49": [7.5, 3.05, 1.66], "O50": [4.28, 0.6, 1.42], "O51": [0.59, 4.91, 3.74], "O52": [8.47, 2.7, 8.61], "O53": [1.67, 10.47, 10.31], "O54": [1.19, 5.09, 0.95], "O55": [7.66, 9.38, 6.22], "O56": [7.71, 4.5, 6.45], "O57": [4.53, 4.56, 9.02], "O58": [5.95, 7.52, 7.99], "O59": [5.62, 3.04, 6.74], "O60": [8.12, 8.2, 10.94], "O61": [3.11, 2.89, 6.31], "O62": [2.38, 3.17, 2.58], "O63": [5.27, 5.6, 5.72], "O64": [3.52, 6.6, 7.83], "O65": [8.94, 9.84, 3.62], "O66": [9.41, 5.48, 8.22], "O67": [10.05, 5.34, 5.6], "O68": [1.21, 8.91, 8.28], "O69": [1.12, 7.1, 4.92], "O70": [1.86, 9.39, 5.95], "O71": [2.33, 3.05, 11.3], "O72": [10.15, 9.88, 10.37], "Si73": [9.38, 8.56, 10.0], "Si74": [1.81, 5.68, 4.46], "Si75": [3.42, 10.78, 2.12], "Si76": [9.24, 1.53, 9.41], "Si77": [8.89, 5.51, 6.68], "Si78": [2.78, 1.64, 7.34], "Si79": [8.79, 8.51, 6.91], "Si80": [10.12, 5.56, 3.99], "Si81": [6.32, 6.26, 0.89], "Si82": [6.64, 0.58, 10.47], "Si83": [10.74, 6.03, 8.91], "Si84": [1.71, 8.65, 1.64], "Si85": [10.19, 1.62, 4.61], "Si86": [8.52, 4.29, 1.71], "Si87": [2.29, 9.29, 9.44], "Si88": [1.38, 1.95, 2.82], "Si89": [8.92, 11.12, 2.53], "Si90": [6.65, 8.75, 11.36], "Zr91": [0.4, 3.31, -0.05], "Zr92": [6.93, 10.21, 4.43], "Zr93": [1.34, 6.52, 11.27], "Zr94": [3.6, 9.84, 5.12], "Zr95": [5.77, 2.05, 1.76], "Zr96": [4.45, 6.58, 9.76], "Zr97": [10.69, 8.82, 4.27], "Zr98": [4.88, 1.88, 5.24], "Zr99": [4.35, 7.42, 3.09], "Zr100": [1.96, 7.36, 6.81], "Zr101": [3.2, 4.63, 1.51], "Zr102": [4.08, 3.05, 10.37], "Zr103": [0.37, 10.51, 7.14], "Zr104": [11.0, 0.06, 11.61], "Zr105": [4.13, 4.61, 6.97], "Zr106": [7.69, 2.56, 6.78], "Zr107": [5.52, 9.49, 8.31], "La108": [5.95, 7.39, 5.97]}}, "gap_in_hse06_ev": 5.65, "gap_in_r2scan_ev": 4.43, "levels": [{"charges": "0/−1", "above_valence_edge_in_hse06_ev": 1.68, "below_conduction_edge_in_hse06_ev": 3.97, "above_valence_edge_in_r2scan_ev": 0.93, "notes_on_hse06": ["Here the spin changes on the atoms beside the La, and hardly on the La itself."]}], "vertical_levels": [{"from_charge": "0", "to_charge": "−1", "above_valence_edge_in_hse06_ev": 3.44, "below_conduction_edge_in_hse06_ev": 2.21}, {"from_charge": "−1", "to_charge": "0", "above_valence_edge_in_hse06_ev": 0.22, "below_conduction_edge_in_hse06_ev": 5.43}], "gained_by_the_glass_itself_in_r2scan_ev": 0.02, "states_in_hse06": [{"charge": "0", "unpaired_electrons": 1, "carriers": "on or beside the defect", "lowest_of_the_charges_tried_at_fermi_levels": "below 1.68 eV", "formation_energy_in_r2scan_ev": 1.76, "bonds_of_the_added_La": "O at 2.28, O at 2.37, O at 2.47, O at 2.49, O at 2.53, O at 2.62, O at 2.77, O at 2.80 Å", "atoms_with_most_spin": [{"atom": "O63", "spin": 0.75, "from_the_added_atom_angstrom": 2.4, "bonds": "Zr at 2.02, La at 2.37 Å"}, {"atom": "O59", "spin": 0.24, "from_the_added_atom_angstrom": 4.0, "bonds": "Zr at 2.08, Zr at 2.13, Zr at 2.21 Å"}], "other_minima": [{"uncorrected_energy_over_this_in_hse06_ev": 0.36, "unpaired_electrons": 1}], "unpaired_electrons_tried_in_either_method": [1], "starts": {"HSE06": 3, "r²SCAN": 9}, "largest_force_ev_per_angstrom": 0.021, "relaxed_positions_of_atoms_that_moved_over_0.15_angstrom": {"O1": [9.68, 7.06, 3.89], "O6": [3.59, 9.41, 3.12], "O8": [6.07, 8.34, 3.87], "O11": [3.79, 0.53, 6.58], "O12": [2.27, 5.27, 5.96], "O17": [5.54, 9.36, 6.3], "O18": [3.34, 2.58, 8.43], "O21": [9.85, 0.48, 8.24], "O33": [3.31, 5.43, 11.13], "O35": [10.24, 7.27, 9.87], "O37": [8.72, 8.93, 8.47], "O39": [8.66, 6.96, 6.8], "O42": [0.69, 8.1, 0.41], "O44": [11.59, 5.2, 10.05], "O45": [0.78, 8.77, 2.94], "O48": [10.5, 8.86, 6.41], "O52": [8.41, 2.58, 8.49], "O54": [1.32, 5.01, 0.95], "O55": [7.99, 9.17, 5.9], "O56": [7.7, 4.65, 6.46], "O57": [4.73, 4.62, 9.04], "O58": [5.85, 7.41, 8.14], "O60": [8.11, 8.38, 10.91], "O61": [3.06, 2.77, 5.96], "O63": [4.99, 5.03, 5.62], "O64": [3.42, 6.41, 7.86], "O66": [9.61, 5.08, 8.28], "O67": [10.11, 5.14, 5.6], "O70": [2.04, 9.39, 6.06], "O71": [2.23, 2.87, 11.01], "Si77": [9.08, 5.38, 6.79], "Si78": [2.8, 1.68, 7.18], "Si79": [9.01, 8.54, 6.94], "Zr93": [1.5, 6.44, 11.25], "Zr94": [3.83, 9.75, 5.29], "Zr96": [4.61, 6.6, 9.67], "Zr101": [3.27, 4.7, 1.64], "Zr102": [4.03, 3.27, 10.44], "Zr105": [3.84, 4.39, 7.15], "La108": [6.28, 7.0, 5.93]}}, {"charge": "−1", "unpaired_electrons": 0, "lowest_of_the_charges_tried_at_fermi_levels": "above 1.68 eV", "formation_energy_in_r2scan_ev": 2.69, "correction_included_in_hse06_ev": 0.06, "bonds_of_the_added_La": "O at 2.17, O at 2.32, O at 2.48, O at 2.54, O at 2.55, O at 2.71, O at 2.79, O at 2.84 Å", "unpaired_electrons_tried_in_either_method": [0], "starts": {"HSE06": 1, "r²SCAN": 7}, "largest_force_ev_per_angstrom": 0.018, "relaxed_positions_of_atoms_that_moved_over_0.15_angstrom": {"O1": [9.66, 7.07, 3.9], "O6": [3.58, 9.41, 3.1], "O8": [6.04, 8.31, 3.85], "O11": [3.78, 0.52, 6.58], "O12": [2.23, 5.28, 5.95], "O17": [5.54, 9.37, 6.27], "O18": [3.36, 2.48, 8.52], "O21": [9.86, 0.5, 8.25], "O33": [3.3, 5.48, 11.15], "O35": [10.24, 7.27, 9.88], "O37": [8.74, 8.93, 8.45], "O39": [8.67, 6.93, 6.82], "O44": [11.6, 5.22, 10.05], "O45": [0.76, 8.82, 2.94], "O48": [10.51, 8.85, 6.41], "O55": [8.03, 9.15, 5.87], "O57": [4.71, 4.65, 9.02], "O58": [5.85, 7.43, 8.15], "O60": [8.1, 8.38, 10.89], "O61": [3.11, 2.79, 6.01], "O63": [5.01, 5.22, 5.69], "O64": [3.39, 6.47, 7.86], "O65": [8.95, 9.82, 3.46], "O66": [9.64, 5.06, 8.3], "O67": [10.1, 5.13, 5.6], "O70": [2.02, 9.43, 6.05], "O71": [2.25, 2.93, 11.08], "Si77": [9.08, 5.35, 6.8], "Si79": [9.02, 8.51, 6.93], "Zr93": [1.5, 6.47, 11.26], "Zr94": [3.81, 9.77, 5.27], "Zr96": [4.59, 6.62, 9.66], "Zr102": [4.05, 3.25, 10.38], "Zr105": [3.94, 4.48, 7.04], "La108": [6.28, 6.97, 5.92]}}]}